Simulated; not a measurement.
{"formula": "CaTa4O11", "space_group": "P6_322", "property": "relaxed structure and ground state", "method": {"name": "revPBE+D3", "program": "dft", "in_general": "The crystal is relaxed with density functional theory in a plane-wave PAW code, using revPBE+D3, with spin. That is revPBE, a GGA functional, with the D3(BJ) correction for dispersion forces. DFT starts from a learned potential's guess (PET-MAD or PET-OMat) where that lies near the starting structure, and from the starting structure too where the guess goes far. A few collinear magnetic orders are tried wherever a moment survives, and the relaxation keeps the starting symmetry unless such an order lowers it. All this is at 0 K, for perfectly ordered crystals, without zero-point energy, spin–orbit coupling or a Hubbard U."}, "values": {"volume_Å3_per_atom": 13.0, "density_g_per_cm3": 7.5, "formation_energy_eV_per_atom": -2.833, "band_gap_eV": 3.68, "least_direct_gap_eV": 3.75, "magnetic_order": "none"}, "structure": {"cell": {"a": 6.245, "c": 12.316}, "sites": [["Ca", "2c", "1/3", "2/3", 0.25], ["Ta", "2d", "1/3", "2/3", 0.75], ["Ta", "6g", 0.6418, 0, 0], ["O", "4f", "1/3", "2/3", 0.0352], ["O", "6g", 0.2459, 0, 0], ["O", "12i", 0.0544, 0.4293, 0.6565]], "relaxed_in": "revPBE+D3", "starting_structure": "a measured one from the Crystallography Open Database", "before_relaxation": {"space_group": "P6_322", "cell": {"a": 6.217, "c": 12.271}, "sites": [["Ca", "2c", "1/3", "2/3", 0.25], ["Ta", "2d", "1/3", "2/3", 0.75], ["Ta", "6g", 0.6411, 0, 0], ["O", "4f", "1/3", "2/3", 0.038], ["O", "6g", 0.25, 0, 0], ["O", "12i", 0.059, 0.43, 0.656]]}}, "measured": ["Measured at an unlisted temperature: a = 6.217 Å and c = 12.271 Å (Isobe et al., Acta Crystallographica B 31, 908, 1975; COD 2106525). The relaxed volume is 1.3% larger. In the measured cell, the relaxed fractional coordinates put every atom within 0.04 Å of its measured place."], "notes_on_the_results": {"notes": ["Relaxed CaTa₄O₁₁: space group P6_322, 32 atoms in the primitive cell, 13.00 Å³ per atom, 7.50 g/cm³", "Neighbours: Ca has 8 O (6 at 2.47 and 2 at 2.65 Å). Ta1 has 6 O at 1.99 Å [TaO₆ octahedron, angles 82 to 100°]. Ta2 has 7 O (6 at 1.97 to 2.05 and 1 at 2.47 Å) [TaO₇ pentagonal bipyramid]. O1 has 3 Ta at 2.05 Å and 1 Ca at 2.65 Å. O2 has 3 Ta (2 at 1.98 and 1 at 2.47 Å, the nearest two 156° apart). O3 has 2 Ta at 1.97 and 1.99 Å (136° apart) and 1 Ca at 2.47 Å. The shortest Ta–Ta distance is 3.48 Å and Ca–Ta 3.61 Å.", "Formation energy: −2.833 eV per atom, from fcc Ca (space group Fm-3m), bcc Ta (space group Im-3m) and O₂ molecules.", "Magnetism: no moments survive from a start with parallel spins.", "Band gap (revPBE+D3): 3.68 eV, indirect, from a point near k = (0, 0, 0.42) to a point near k = (0.32, 0.32, 0.19). The least direct gap is 3.75 eV, at a point near k = (0, 0, 0.28). Here k is in the reciprocal axes of the conventional cell."]}, "run_times": {"this_calculation": ["The learned potential PET-MAD, first guess at the structure, which DFT may not use (32 atoms): 18 s on 4 vCPUs (AMD EPYC).", "revPBE+D3 single point, 2 runs (32 atoms): 32 s (32 k-points, spin-polarised) and 35 s (108 k-points) on 4 vCPUs (AMD EPYC).", "revPBE+D3 relaxation (32 atoms, 32 k-points, 6 steps): 35 s on 4 vCPUs (AMD EPYC).", "revPBE+D3 single point with band energies, 2 runs (32 atoms, 32 k-points): 13 s (bands at 34 k-points) and 16 s (bands at 41 k-points) on 16 vCPUs (AMD EPYC).", "revPBE+D3 single point with band energies (32 atoms, 32 k-points, bands at 18 k-points): 26 s on 4 vCPUs (AMD EPYC).", "s-dftd3, D3 dispersion energies at several volumes (32 atoms): 1 s on 4 vCPUs (Intel Xeon).", "Together these used 18 vCPU-minutes."]}}